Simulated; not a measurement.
{"series": "Capture at the (+1/0) level of v_Ge in SiGe, ordered as zinc blende (the real alloy is random), alone and with a neighbouring defect", "what_changes": "the neighbour", "about": "These values are gathered from the members' own records, and the series may have further members that aren't given here. A pair of members is compared in the methods that have both. The methods disagree on it if two put it in opposite orders, each by more than any stated margin, and it's otherwise too close to tell if one is within that margin. Signs are counted likewise. A percentage is null where the mean size is within the margin. Agreement between methods doesn't show that they're right.", "quantities": [{"quantity": "the level above the valence band, in eV", "methods_and_checks": ["DFT, in supercells of 120 to 224 sites, with the screened hybrid HSE06, r²SCAN with 1/ε∞ of exact exchange (DD-r²SCAN), the middle-range hybrid HISS and plain r²SCAN. Each has its own band edges and its own curves, along the line between the two charges' minima. A small v is a vacancy. HSE06's levels passed their lab check, missing 55 measured ones, mostly in Si, Ge and GaN, by 0.13 eV on average (10% of the gap), while HISS's and r²SCAN's failed it. HSE06's differences within a host missed by 0.14 eV, nearly their own mean size, its only three in oxides were about 0.4 eV too shallow, and no gate oxide or silicon nitride was checked."], "members": [{"member": "v_Ge–v_Si", "note": "Its own record has further notes. It's outside the gap in r²SCAN.", "r²SCAN": 0.0}, {"member": "v_Ge–F_i", "note": "0 is never the stable charge. Its own record has further notes. It's outside the gap in r²SCAN. The search for starts, in HSE06 or r²SCAN, met a state well under its own lowest v_Ge–F_i(+1), at this charge or another, in which the host had rearranged further or another defect had formed. That state wasn't taken as a start. The search for starts, in HSE06 or r²SCAN, met a state well under its own lowest v_Ge–F_i(0), at this charge or another, in which the host had rearranged further or another defect had formed. That state wasn't taken as a start.", "HSE06": 0.13, "HISS": 0.25, "r²SCAN": -0.02}, {"member": "Ga_Si–v_Ge", "note": "Its own record has further notes. It's outside the gap in r²SCAN. The search for starts, in HSE06 or r²SCAN, met a state well under its own lowest Ga_Si–v_Ge(+1), at this charge or another, in which the host had rearranged further or another defect had formed. That state wasn't taken as a start. The search for starts, in HSE06 or r²SCAN, met a state well under its own lowest Ga_Si–v_Ge(0), at this charge or another, in which the host had rearranged further or another defect had formed. That state wasn't taken as a start.", "HSE06": 0.07, "DD-r²SCAN": 0.06, "HISS": 0.18, "r²SCAN": -0.03}]}, {"quantity": "the mean of the two charges' relaxation energies, in eV", "methods_and_checks": ["DFT, in supercells of 120 to 224 sites, with the screened hybrid HSE06, r²SCAN with 1/ε∞ of exact exchange (DD-r²SCAN), the middle-range hybrid HISS and plain r²SCAN. Each has its own band edges and its own curves, along the line between the two charges' minima. A small v is a vacancy. These missed their lab check: 20 in HSE06, mostly in GaN, were too large by 0.17 eV on average (53% of their mean), as an offset and not a factor, though changes within a host were good to 28%."], "members": [{"member": "v_Ge–v_Si", "note": "Its own record has further notes.", "HSE06": 0.11, "DD-r²SCAN": 0.07, "HISS": 0.16, "r²SCAN": 0.03}, {"member": "v_Ge–F_i", "note": "0 is never the stable charge. Its own record has further notes.", "HSE06": 0.17, "DD-r²SCAN": 0.15, "HISS": 0.2}, {"member": "Ga_Si–v_Ge", "note": "Its own record has further notes.", "HSE06": 0.13, "DD-r²SCAN": 0.1, "r²SCAN": 0.06}]}, {"quantity": "the classical barrier to capturing a hole, in eV, where the level is in the gap and the curves give one under 2.5", "methods_and_checks": ["DFT, in supercells of 120 to 224 sites, with the screened hybrid HSE06, r²SCAN with 1/ε∞ of exact exchange (DD-r²SCAN), the middle-range hybrid HISS and plain r²SCAN. Each has its own band edges and its own curves, along the line between the two charges' minima. A small v is a vacancy. These missed their lab check: half of 16 in HSE06 were 0.12 to 2.3 eV where the measured activation energy is under 0.09, so a high one doesn't show that the real capture is slow."], "members": [{"member": "v_Ge–v_Si", "note": "Its own record has further notes. DD-r²SCAN's rests on an extended curve. In HISS the carrier moves to other atoms on the way to the valence band, and the curves follow it.", "HSE06": 0.01, "DD-r²SCAN": 0.01, "HISS": 0.06}, {"member": "v_Ge–F_i", "note": "0 is never the stable charge. Its own record has further notes. HISS's rests on an extended curve.", "HSE06": 0.0, "DD-r²SCAN": 0.0, "HISS": 0.0}, {"member": "Ga_Si–v_Ge", "note": "Its own record has further notes.", "HSE06": 0.01, "DD-r²SCAN": 0.01, "HISS": 0.0}], "agreement": {"margin": 0.03, "all methods": {"on_each_member's_sign": {"agree": 0, "disagree": 0, "too_close_to_tell": 3}, "on_each_pair's_order": {"agree": 0, "disagree": 0, "too_close_to_tell": 3}}, "DD-r²SCAN against HSE06": {"on_each_member's_sign": {"agree": 0, "disagree": 0, "too_close_to_tell": 3}, "on_each_pair's_order": {"agree": 0, "disagree": 0, "too_close_to_tell": 3}, "mean_difference": 0.0, "mean_absolute_difference_as_percent_of_the_mean_size": null, "mean_absolute_difference_in_changes_between_members_as_percent_of_their_mean_size": null}, "HISS against HSE06": {"on_each_member's_sign": {"agree": 0, "disagree": 0, "too_close_to_tell": 3}, "on_each_pair's_order": {"agree": 0, "disagree": 0, "too_close_to_tell": 3}, "mean_difference": 0.0133, "mean_absolute_difference_as_percent_of_the_mean_size": null, "mean_absolute_difference_in_changes_between_members_as_percent_of_their_mean_size": null}}}]}